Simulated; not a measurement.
{"formula": "Ta5Nb4Au2", "space_group": "P-1", "property": "plasma frequency and Fermi velocity", "method": {"name": "r²SCAN", "program": "The DFT code and BoltzTraP2 26.3.1", "known_error": "In our tests on 28 metals, its plasma frequencies missed the measured ones by 13% in the median and were mostly too high, most of all in the magnets Fe and FeSn, at 1.7 and 2.6 times the measured."}, "notes": ["BoltzTraP2 interpolated the bands from 12598 irreducible k-points. The sums over the Fermi surface are at 300 K, without spin–orbit coupling. The plasma frequency is Drude's, unscreened. All electrons are taken to have one mean free path λ, which isn't calculated. Correlations that make electrons heavier are left out."], "values": {"plasma_frequency_eV": 3.41, "rms_fermi_velocity_1e5_m_per_s": 3.02, "resistivity_times_mean_free_path_1e-16_ohm_m2": 14.2, "lowest_plasma_frequency_eV": 2.95, "highest_plasma_frequency_eV": 3.93, "resistivity_times_mean_free_path_along_best_axis_1e-16_ohm_m2": 11.1, "resistivity_times_mean_free_path_along_worst_axis_1e-16_ohm_m2": 18.8}, "structure": {"cell": {"a": 2.817, "b": 7.18, "c": 9.807, "alpha": 91.64, "beta": 95.11, "gamma": 97.63}, "sites": [["Ta", "1a", 0, 0, 0], ["Ta", "2i", 0.2545, 0.4529, 0.3692], ["Ta", "2i", 0.4521, 0.099, 0.2692], ["Nb", "2i", 0.1007, 0.823, 0.459], ["Nb", "2i", 0.1664, 0.6426, 0.9089], ["Au", "2i", 0.3747, 0.2733, 0.814]], "relaxed_in": "r²SCAN", "starting_structure": "a calculated one from the Alexandria database"}, "ground_state": {"method": "r²SCAN", "program": "dft", "energy_above_hull_meV_per_atom": 75, "magnetic_order": "none"}, "notes_on_the_results": {"notes": ["The plasma frequency is 3.93 eV at 5° from a, 3.27 at 8° from the normal to the ac plane and 2.95 at 7° from the normal to the ab plane, with a root mean square of 3.41. On their own k-mesh, these sums have 0.87 states per eV and atom at the Fermi level.", "The resistivity times λ is 11.1 × 10⁻¹⁶ Ω m² at 6° from a, 14.9 at 10° from the normal to the ac plane and 18.8 at 9° from the normal to the ab plane, with a harmonic mean of 14.2."]}, "run_times": {"this_property": ["r²SCAN single point with band energies, 22 runs (11 atoms, 252 k-points): from 18 s (bands at 194 k-points) to 1.9 min (bands at 1,260 k-points) on 16 vCPUs, summing to 13 min.", "BoltzTraP2, band interpolation and Boltzmann transport, 3 runs (11 atoms): from 3 s (9 bands, 194 irreducible k-points) to 9 s (10 bands, 1,540 irreducible k-points) on 4 vCPUs (Intel Xeon), summing to 15 s.", "BoltzTraP2, band interpolation and Boltzmann transport, 2 runs (11 atoms, 10 bands): 65 s (4,538 irreducible k-points) and 7.6 min (12,598 irreducible k-points) on 32 vCPUs.", "Together these used 8.2 vCPU-hours."]}}